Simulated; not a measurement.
{"formula": "AlN", "space_group": "P6_3mc", "property": "point defect", "of": {"defect": "Mg on Al's site", "site": ["Al", "2a", 0, 0, 0]}, "method": {"name": "DD-RSH-CAM supercell at one k-point, with the atoms held where r²SCAN left them after a search in PBEsol, and corrected for its size", "program": "VASP 6.6.1, with our DFT code for the band gap and the permittivities, and pydefect 0.10.1 for the correction", "known_error": "Four deep acceptors' levels were 0.4 to 1.2 eV deeper than measured."}, "notes": ["Only the nearest neighbours are listed, so longer bonds may be left out.", "The remaining notes are on the crystal's structure and ground state.", "A crystal with this formula and space group has been made, but this one began from another, predicted structure, and needn't have the same arrangement of atoms.", "The gap in r²SCAN is typically 20 to 30% too narrow, by our tests."], "values": {"host_band_gap_eV": 6.33, "stable_charges": [0, -1], "further_charges_may_be_stable": true, "transition_levels": [{"charges": "0/-1", "above_valence_band_eV": 1.42, "below_conduction_band_eV": 4.91}]}, "measured": ["Measured on AlN (wurtzite, P63mc): defect level above the valence band 510 meV (for Mg, acceptor activation energy).", "Measured on AlN (phase not stated): defect level above the valence band 0.5 eV (for Mg, 10 K, acceptor, approximate, photoluminescence).", "Measured on AlN (wurtzite, P63mc): defect level above the valence band 510 meV, or 0.51 eV (for Mg, acceptor activation energy)."], "structure": {"cell": {"a": 3.097, "c": 10.034}, "sites": [["Al", "2a", 0, 0, 0], ["Al", "2b", "1/3", "2/3", 0.2489], ["N", "2a", 0, 0, 0.3105], ["N", "2b", "1/3", "2/3", 0.0605]], "relaxed_in": "r²SCAN", "starting_structure": "a calculated one from the Open Quantum Materials Database"}, "ground_state": {"method": "r²SCAN", "program": "our DFT code", "energy_above_hull_meV_per_atom": 13, "magnetic_order": "none"}, "notes_on_the_results": {"notes": ["Charges from +3 to −1 were calculated, in a supercell of 96 atoms whose images lie 10.0 Å apart. There, at one mean-value k-point, away from Γ, VASP relaxed 16 defect structures with PBEsol, and then, with r²SCAN, the best at each charge that the defect held. A relaxation stops, often at its first step in the second functional, once it is predicted to gain under 4 meV more in the first or 8 meV in the second, and that gain is counted. One that runs out of steps may have up to 50 meV left. The size correction (after Kumagai and Oba) uses a static permittivity of 7.9 to 8.5 by axis. Of two sites it is on the one that is lowest at a charge of −1, by 0.03 eV in PBEsol. Its other charges were started only there, and on another site its levels may differ.", "VASP then ran DD-RSH-CAM on three of the defect's structures and on the perfect cell, with the atoms held. Those are the states that were stable in r²SCAN or might become so, and the hybrid hasn't tested any other charge. The valence-band top is the perfect cell's highest level, moved by r²SCAN's step from its k-point to the true top, and the gap of 6.3 eV is DD-RSH-CAM's by our DFT code. DD-RSH-CAM's share of exact exchange falls from 100% at short range to 24% at long range, which is the inverse of the crystal's electronic permittivity, and is half way between at 0.3 Å.", "As the Fermi level rises through the gap, the defect's charge goes from 0 to −1. (0/−1) lies 1.42 eV above the valence-band top and 4.91 eV below the conduction-band bottom. No positive state was found to be stable in the gap (but no starting structure put a second hole into the first one's distortion).", "Counting from the valence-band top, the study from r²SCAN's energies, in HSE06's gap of 5.3 eV, has (0/−1) at 1.17 eV. That puts (0/−1) 4.14 eV below HSE06's conduction-band bottom. That study's energy at a charge of 0 isn't plain r²SCAN's, whose self-interaction tends to spread a carrier. The trapped hole's energy is taken from its orbital, as calculated in the same structure without that carrier.", "At a charge of −1, it has 4 N at 2.03 Å, where Al had 4 N at 1.89 Å. At a charge of 0, with one unpaired electron and 66% of the atoms' spin on one N, it has 4 N at 1.99 to 2.14 Å, where Al had 4 N at 1.89 Å.", "With self-interaction taken out, the study in r²SCAN traps a hole 1.17 eV from the valence-band top, at a charge of 0. Methods can differ by half an eV or more on such a carrier, even on one structure.", "The remaining notes are on the crystal's structure and ground state.", "The crystal lies 13 meV per atom above another structure of this formula, a measured one (COD 9008860) in space group P6_3mc too but with its atoms arranged differently."]}, "run_times": {"this_property": ["Our DFT code, r²SCAN DFPT permittivity and Born charges with their ground state (8 atoms, 192 k-points, further k-points of its own for the field's response): 13 s on 4 vCPUs (AMD EPYC).", "Our DFT code, RPA@r²SCAN dielectric matrix at one q-point with its ground state (8 atoms, 9 k-points, 748 empty bands, 150 eV screening cutoff): 13 s on 4 vCPUs (AMD EPYC).", "Our DFT code, DD-RSH-CAM single point (8 atoms, 72 k-points): 6 s on 16 vCPUs (AMD EPYC).", "Our DFT code, r²SCAN single point (8 atoms, 192 k-points): 7 s on 4 vCPUs (AMD EPYC).", "Our DFT code, HSE06 single point (8 atoms, 72 k-points): 8 s on 16 vCPUs (AMD EPYC).", "Our DFT code, r²SCAN single point with band energies (8 atoms, 300 k-points, bands at 4 k-points): 7 s on 4 vCPUs (AMD EPYC).", "Our DFT code, r²SCAN DFPT Γ-point phonons, permittivity and Born charges with their ground state (8 atoms, 192 k-points, further k-points of its own for the field's response): 11 s on 16 vCPUs (AMD EPYC).", "pydefect, finite-size charge corrections, 23 runs: 2 to 4 s each on 4 vCPUs (AMD EPYC), summing to 59 s.", "Its runs, timed or not, include those on the perfect crystal, and the semilocal search for the defect's structures."]}}